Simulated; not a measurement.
{"formula": "YHfCu2Ga2", "space_group": "P-6m2", "property": "phonon-limited electrical resistivity", "method": {"name": "An attempt at harmonic phonons and their coupling to each spin's electrons by linear response in PBEsol, without spin–orbit coupling", "program": "dft", "known_error": "It leaves out magnons and disorder of the spins, and in our tests it gave 0.24 to 0.79 times the measured resistivities of seven magnets that are ordered at 300 K, and Fe's current a polarisation of 21%, against 77% measured in a film (arXiv:2412.20531)."}, "notes": ["It's in PBEsol since we don't run r²SCAN's linear response on magnets."], "caution": "The crystal's structure or ground state is in some doubt; see the notes after the results.", "values": {"resistivity_300K_microohm_cm": null}, "structure": {"cell": {"a": 4.223, "c": 6.866}, "sites": [["Y", "1a", 0, 0, 0], ["Hf", "1b", 0, 0, 0.5], ["Cu", "2h", "1/3", "2/3", 0.3031], ["Ga", "2i", "2/3", "1/3", 0.2747]], "relaxed_in": "r²SCAN", "starting_structure": "a calculated one from the Open Quantum Materials Database"}, "ground_state": {"method": "r²SCAN", "program": "dft", "energy_above_hull_meV_per_atom": 6, "magnetic_order": "ferromagnetic"}, "notes_on_the_results": {"notes": ["No value is given. PBEsol loses its moments, so the response would be of another state than the ground state's. Either state may be the real one.", "The remaining notes are on the crystal's structure and ground state.", "DFT often gives a metal weak moments that the real one lacks, so this one's may not be real."]}, "run_times": {"this_property": ["PBEsol single point, 3 runs (6 atoms): from 8 s (144 k-points, spin-polarised) to 13 s (1,152 k-points, spin-polarised) on 4 vCPUs (AMD EPYC), summing to 29 s.", "PBEsol relaxation (6 atoms, 486 k-points, 8 steps): 11 s on 4 vCPUs (AMD EPYC).", "Together these used 2.7 vCPU-minutes."]}}